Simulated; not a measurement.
{"formula": "C19H10AuClF4NPS", "space_group": "P-1", "property": "orbital make-up of the electronic states", "method": {"name": "r²SCAN+rVV10, with Löwdin's projections of the states", "program": "our DFT code", "known_error": "In our tests on 61 crystals, our DFT code and VASP agreed within 0.05 eV on a centre and 1 point on a share nine times in ten, but another choice of orbitals often changes a share by 10 to 60% of itself, and typically moves a centre by 0.1 eV, or by 0.3 for an early metal's d and 0.7 for a metal's p."}, "notes": ["Our DFT code projects the states on free atoms' orbitals, made orthogonal by Löwdin's method, and our own script averages over energy, so counts and shares are approximate.", "A shell's centre is the mean energy of the middle 80% of its filled states, over all its element's atoms, and its marks are the means around their 10% and 90% points. Its count includes its share of the bonds, so a formally empty shell has one too.", "What a shell has below the lowest energy that is counted, as in the 2s bands of N, O and F, is left out, so its count can be short.", "Energies are from the valence-band top, and states are counted down to −12 eV. A shell may have gaps between its marks, so its centre is a mean and needn't be a level. Weight in a distant band can pull a mark far out, and the centre too.", "The shares of the highest filled and the lowest empty state are means over any states that are degenerate with them. Those within 0.3 eV can differ, since a flatter band nearby can outweigh that state.", "The rest of the states lies in shells that aren't named, such as most elements' outer s, or in no orbital, as between the atoms. Most metals' empty p shells aren't projected on, so their neighbours' counts and shares take in part of that weight.", "These states are calculated without spin–orbit coupling, which would split Au 5d.", "The remaining notes are on the crystal's structure and ground state.", "In a crystal of molecules, the gap in r²SCAN+rVV10 was typically 35 to 45% narrower than by G₀W₀ in our tests."], "values": {"filled_shells": {"N 2p": {"electrons_per_atom": 3.5, "centre_eV": -3.83, "lower_mark_eV": -9.1, "upper_mark_eV": -1.2}, "H 1s": {"electrons_per_atom": 0.7, "centre_eV": -5.25, "lower_mark_eV": -9.4, "upper_mark_eV": -2.5}, "Au 5d": {"electrons_per_atom": 9.6, "centre_eV": -2.07, "lower_mark_eV": -4.0, "upper_mark_eV": -0.8}, "C 2p": {"electrons_per_atom": 2.7, "centre_eV": -4.6, "lower_mark_eV": -9.5, "upper_mark_eV": -0.6}, "P 3p": {"electrons_per_atom": 2.7, "centre_eV": -4.4, "lower_mark_eV": -8.6, "upper_mark_eV": -1.5}, "S 3p": {"electrons_per_atom": 3.8, "centre_eV": -3.59, "lower_mark_eV": -7.6, "upper_mark_eV": -0.6}, "Cl 3p": {"electrons_per_atom": 5.6, "centre_eV": -1.26, "lower_mark_eV": -3.5, "upper_mark_eV": -0.4}, "F 2p": {"electrons_per_atom": 5.2, "centre_eV": -6.2, "lower_mark_eV": -9.4, "upper_mark_eV": -3.4}}, "shares_within_0.3_eV_of_the_valence_band_top_percent": {"C 2p": 61, "S 3p": 11, "F 2p": 11, "Cl 3p": 5, "N 2p": 5, "Au 5d": 3, "P 3p": 1, "the rest": 3}, "shares_within_0.3_eV_of_the_conduction_band_bottom_percent": {"C 2p": 58, "N 2p": 16, "S 3p": 11, "P 3p": 3, "F 2p": 2, "the rest": 8}, "shares_of_the_highest_filled_state_percent": {"C 2p": 49, "S 3p": 17, "F 2p": 14, "N 2p": 7, "Au 5d": 5, "Cl 3p": 3, "P 3p": 1, "the rest": 4}, "shares_of_the_lowest_empty_state_percent": {"C 2p": 57, "N 2p": 14, "S 3p": 12, "P 3p": 4, "F 2p": 2, "Au 5d": 1, "the rest": 9}}, "structure": {"cell": {"a": 8.214, "b": 10.037, "c": 11.368, "alpha": 97.76, "beta": 97.12, "gamma": 96.18}, "sites": [["N", "2i", 0.2517, 0.0395, 0.2464], ["H", "2i", 0.0436, 0.9329, 0.7972], ["H", "2i", 0.0915, 0.8429, 0.0547], ["H", "2i", 0.158, 0.5563, 0.3006], ["H", "2i", 0.1755, 0.6818, 0.8953], ["H", "2i", 0.2369, 0.396, 0.14], ["H", "2i", 0.2536, 0.4606, 0.9391], ["H", "2i", 0.2647, 0.3194, 0.731], ["H", "2i", 0.3154, 0.8879, 0.8893], ["H", "2i", 0.4383, 0.9418, 0.0946], ["H", "2i", 0.4644, 0.725, 0.1724], ["Au", "2i", 0.0389, 0.7463, 0.4793], ["C", "2i", 0.1235, 0.7108, 0.1888], ["C", "2i", 0.127, 0.7462, 0.074], ["C", "2i", 0.1361, 0.1303, 0.7602], ["C", "2i", 0.1501, 0.0084, 0.8042], ["C", "2i", 0.1647, 0.585, 0.2127], ["C", "2i", 0.1756, 0.6565, 0.985], ["C", "2i", 0.2032, 0.9761, 0.3306], ["C", "2i", 0.2108, 0.4953, 0.1223], ["C", "2i", 0.2181, 0.5313, 0.0092], ["C", "2i", 0.2756, 0.2259, 0.7678], ["C", "2i", 0.304, 0.9831, 0.8559], ["C", "2i", 0.3615, 0.1513, 0.2942], ["C", "2i", 0.3971, 0.1732, 0.4209], ["C", "2i", 0.428, 0.2004, 0.821], ["C", "2i", 0.4387, 0.2417, 0.229], ["C", "2i", 0.4196, 0.6273, 0.5861], ["C", "2i", 0.4422, 0.0787, 0.865], ["C", "2i", 0.4541, 0.648, 0.7113], ["C", "2i", 0.4933, 0.7165, 0.5201], ["P", "2i", 0.0567, 0.8228, 0.3063], ["S", "2i", 0.2869, 0.0468, 0.4778], ["Cl", "2i", 0.0145, 0.6735, 0.6597], ["F", "2i", 0.3172, 0.5191, 0.5312], ["F", "2i", 0.4097, 0.2227, 0.1095], ["F", "2i", 0.383, 0.5591, 0.772], ["F", "2i", 0.46, 0.693, 0.4006]], "relaxed_in": "r²SCAN+rVV10", "starting_structure": "a measured one from the Crystallography Open Database"}, "ground_state": {"method": "r²SCAN+rVV10", "program": "our DFT code", "energy_above_hull_meV_per_atom": 341, "magnetic_order": "none"}, "run_times": {"this_property": ["Our DFT code, r²SCAN+rVV10 single point with density of states (76 atoms, 3×3×3 k-mesh, 210-point k-mesh for the density of states): 9.1 min on 16 vCPUs (Intel Xeon)."]}}